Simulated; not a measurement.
{"formula": "Ti2PdSn", "space_group": "P4/mmm", "property": "electric field gradients and quadrupole couplings", "method": {"name": "r²SCAN", "program": "our DFT code", "known_error": "In our tests on 74 crystals, none a known magnet or with a U, 83 quadrupole couplings lay typically 10% from the measured ones, but small ones can be far off, and in four salts with nearly degenerate d orbitals Fe's Mössbauer splittings were mostly 1.6 to 3 times too large."}, "notes": ["The gradients are for atoms at rest. Vzz is the tensor's principal value of largest size. A coupling is the size of eQVzz/h, for the isotope's tabulated quadrupole moment Q (Stone, IAEA, INDC(NDS)-0833, 2021).", "Spin–orbit coupling is left out, which can move the gradients at and beside Sn. In our tests it moved some heavy elements' by next to nothing, and Bi's in Bi₂Se₃ by over half.", "The gradient at Pd is what is left of large parts that cancel. In our repeats of gradients over 0.3 × 10²¹ V/m² that passed our other checks, our DFT code's and VASP's sizes differed by over a quarter at 3 of 36 sites of Pd and 12 of 55 of Pt.", "The gradients are those of the magnetic state, whose order, uneven filling of the orbitals or slight distortion can give a site a gradient or an asymmetry that the structure's symmetry forbids. Where it makes a site's atoms differ, the largest is given. An NQR line leaves out the hyperfine field of that order, which would split it.", "The remaining notes are on the crystal's structure and ground state.", "r²SCAN can give a metal moments that are too large, or that the real one lacks, and can choose the wrong order."], "caution": "Some of these results are doubtful; see the notes after them.", "values": {"sites": {"Ti": {"Vzz_1e21_V_per_m2": -2.38, "asymmetry": 0.04, "Vzz_axis": "at right angles to c", "isotope": "49Ti", "quadrupole_coupling_size_MHz": 14.2, "highest_NQR_line_MHz": 3.05}, "Pd": {"Vzz_1e21_V_per_m2": -8.08, "asymmetry": 0.0, "isotope": "105Pd", "quadrupole_coupling_size_MHz": 129, "highest_NQR_line_MHz": 38.7}, "Sn": {"Vzz_1e21_V_per_m2": -11.0, "asymmetry": 0.0}}}, "structure": {"cell": {"a": 4.026, "c": 4.261}, "sites": [["Ti", "2e", 0, 0.5, 0.5], ["Pd", "1a", 0, 0, 0], ["Sn", "1c", 0.5, 0.5, 0]], "relaxed_in": "r²SCAN", "starting_structure": "a calculated one from the Alexandria database"}, "ground_state": {"method": "r²SCAN", "program": "our DFT code", "energy_above_hull_meV_per_atom": 16, "magnetic_order": "ferromagnetic", "kind_of_order_is_decided_in_this_method": false}, "notes_on_the_results": {"notes": ["Among the atoms of Ti, Vzz lies along 2 different directions.", "At Pd and Sn, a coarser mesh of k-points may change the gradient by up to a quarter, or by 0.04 × 10²¹ V/m² where it is small.", "The remaining notes are on the crystal's structure and ground state.", "Another structure of this formula, one from Alexandria in space group I4/mmm, lies 10 meV per atom below the crystal.", "The magnetic order is undecided, since the lowest states are too close to rank with confidence."]}, "run_times": {"this_property": ["Our DFT code, r²SCAN single point with electric field gradients, 2 runs (4 atoms, spin-polarised): 54 s (5,780 k-points) and 68 s (14,112 k-points) on 16 vCPUs."]}}